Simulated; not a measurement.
{"formula": "Hf2TiZn5", "space_group": "I4/mmm", "property": "Bader charges", "method": {"name": "r²SCAN, with Bader's analysis of the density", "program": "our DFT code", "known_error": "In our tests on over 100 crystals, our DFT code's and VASP's mean charges of an element differed by 0.01 e in the median, and by about 0.3 e at most, in perchlorates, where our DFT code's match a calculation with all the electrons."}, "notes": ["Sites are numbered by element in the order of the structure's list, and are given only where an element's atoms differ by 0.05 e or more.", "A Bader charge is not an oxidation state: in a salt it's usually smaller, and in an alloy it also counts how the atoms share the space.", "Our own script averages the atoms' charges, and gives any maximum of the density on a bond between two like atoms of a non-metal or metalloid to those atoms.", "Electrons between the atoms, as in an electride, count as an atom's unless the density has a maximum there.", "The values leave out spin–orbit coupling."], "values": {"mean_charges_e": {"Hf": 1.0, "Ti": 1.17, "Zn": -0.63}, "charges_of_unlike_sites_e": {"Zn1": -0.13, "Zn2": -0.76}, "mean_basin_volumes_Å3": {"Hf": 16.5, "Ti": 11.6, "Zn": 16.7}}, "structure": {"cell": {"a": 4.365, "c": 13.426}, "sites": [["Hf", "4e", 0, 0, 0.2544], ["Ti", "2a", 0, 0, 0], ["Zn", "2b", 0, 0, 0.5], ["Zn", "8g", 0, 0.5, 0.1126]], "relaxed_in": "r²SCAN", "starting_structure": "a calculated one from the Alexandria database"}, "ground_state": {"method": "r²SCAN", "program": "our DFT code", "energy_above_hull_meV_per_atom": 86, "magnetic_order": "none"}, "run_times": {"this_property": ["Our DFT code, r²SCAN single point with Bader charges (8 atoms, 800 k-points): 31 s on 4 vCPUs (AMD EPYC)."]}}